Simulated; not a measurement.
{"material": "amorphous Si₈₇Sc₁₃ oxide", "family": "silicate, aluminate and oxynitride glasses", "design": {"Al": 0, "Mg": 0, "Sr": 0, "La": 0, "Y": 0, "Sc": 13, "Ta": 0, "Ti": 0, "nitrogen": 0}, "nominal_atomic_percent": {"Si": 29.64, "Sc": 4.43, "O": 65.93}, "method": "A learned potential (a NEP fitted to r²SCAN) cooled 16 melts of about 401 atoms from 4096 K at 7 K/ps in LAMMPS. Anions were kept from pairing in the melts, and any percentage of N in the name is of the anions. The densities and neighbours are the potential's, at 300 K, over the 16 that stayed amorphous. The mean coordination counts the anions around a cation, which lie within 2.75 Å of Sc and 2.1 Å of Si. The neighbours are counted in the same way. The rest are means over small cells, which the potential quenched faster. r²SCAN in the DFT code relaxed the atoms without spin, in a cell whose volume the potential had set, and HSE06 was run on the result. A gap lies between a cell's highest filled and lowest empty levels at Γ, so tail and defect states count. The formation energy is from the elements' crystals and O₂ and N₂ molecules, with no correction. The quench is many orders of magnitude faster than any real melt's, and the glass has no hydrogen or pores, so a deposited film may be denser or lighter. This composition may crystallise or unmix when it is really melted.", "check_against_measurements": {"summary": "This method's density was compared with 56 measurements on bulk silicate, aluminate and oxynitride glasses, of which 23 were new after the potential's last refit. It was 4% low on average and 11% low at worst, in the only glass with Ta, and a change between two glasses was off by 3.7% (root mean square). Only one glass had Ti, and every one with nitrogen also had Mg, Sr, Sc, Y or La. The number density is the same quantity over the known mean mass, so it has the same errors. No deposited film was compared, and nor was any gap, formation energy or coordination number.", "properties": {"density": {"bar": "met", "least_change_taken_as_resolved": "8%"}, "number density": {"bar": "met", "least_change_taken_as_resolved": "8%"}}}, "density_g_per_cm3": {"mean": 2.323, "standard_error": 0.01}, "atoms_per_nm3": {"mean": 67.039, "standard_error": 0.296}, "mean_coordination": {"mean": 4.139, "standard_error": 0.006}, "formation_energy_ev_per_atom": {"mean": -2.995, "standard_error": 0.008}, "r2scan_gap_ev": {"mean": 4.609, "standard_error": 0.178}, "hse06_gap_ev": {"mean": 5.948, "standard_error": 0.178}, "each_glass_density_g_per_cm3": [2.369, 2.325, 2.295, 2.351, 2.407, 2.304, 2.285, 2.355, 2.319, 2.345, 2.261, 2.376, 2.333, 2.281, 2.288, 2.277], "neighbours": {"Sc": {"O": {"number": 5.056, "distance_angstrom": 2.129}}, "Si": {"O": {"number": 4.002, "distance_angstrom": 1.626}}}, "small_cells": {"asked": 6, "relaxed": 6, "with_hse06": 6, "whose_relaxation_ended_early": 0, "with_crystalline_order": 0}, "run_times": ["a learned potential's quench at 7 K/ps in LAMMPS, 4 melts to a run, 4 runs (399 to 402 atoms): 4,146 to 4,238 s each on 4 vCPUs (AMD EPYC).", "a learned potential's quench of 6 small cells in LAMMPS (82 atoms): 272 s on 4 vCPUs (AMD EPYC).", "r²SCAN relaxation, 6 runs (80 to 82 atoms): 15 to 47 s each on 16 vCPUs (AMD EPYC).", "r²SCAN single point, 6 runs (80 to 82 atoms): 7 to 16 s each on 16 vCPUs (AMD EPYC, Intel Xeon).", "HSE06 single point, 6 runs (80 to 82 atoms): 12 to 45 s each on 16 vCPUs (AMD EPYC, Intel Xeon)."]}